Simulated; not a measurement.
{"material": "A stack of WS₂, MoS₂ and WS₂, from the bottom, stacked as AbA BcB CbC", "series": ["A stack of WS₂, MoS₂ and WS₂, from the bottom: the stacking changes"], "method": "Plane-wave PAW DFT in VASP, with static nuclei and a dipole correction, for a free-standing stack. It's relaxed in r²SCAN+rVV10 at 380 eV and 12×12 k-points, and again in each of rev-vdW-DF2, optB86b-vdW and LDA, on that method's own lattice. The layers are strained to one lattice, at which their tensions cancel, so there is no moiré. HSE06-D3(BJ) gives single points on the r²SCAN+rVV10 structures, at 350 eV and 9×9 k-points. Levels are generalised Kohn–Sham ones, on the mesh and the lines of symmetry, or for HSE06 on its mesh and at the main method's edges and valleys. Spin–orbit coupling is left out unless it's named, and starts with spin were tried in r²SCAN+rVV10. Each layer's type of structure is assumed, and it may never have been made in that form. The stacking is chosen, and keeps its threefold symmetry. It needn't be the lowest. The FFT grids are set by hand, so that compared runs share them, and VASP warns wherever one is under its accurate size.", "definitions": "A stacking's letters are its planes' sites from the bottom, with capitals for the anions and a space between layers. Two layers are parallel if the sites run the same way from the first plane of each to its second. The binding energy is against the layers alone on the same lattice, per area of one interface, and a spacing is between the facing planes of atoms. The potential's step is the electrostatic potential in the vacuum above less that below, and so is positive where the dipole points up. An electron's vacuum level is that much higher below than above. The polarisation is the dipole per area, which is ε₀ times the step. The moved electrons are those that cross the middle of a gap as the layers are put together.", "known_errors": ["Against measurements, r²SCAN+rVV10's mean absolute error, as a share of their mean, is 16% for the steps of BN's and four dichalcogenides' parallel stacks of 2 to 6 layers (chiefly Wang et al., arXiv:2108.07659, and Cao et al., arXiv:2407.20303; 14 values, mostly too low; 18% in changes between like cases, with 13 of 16 the right way; mark met); 0.3% for hexagonal layers' lattice constants, against their bulk crystals' (11 values, mostly too high; 2.2% in changes between like cases, with 53 of 53 the right way; mark met); 1.6% for the distances between layers' middles, against their bulk crystals' (13 values, mostly too high; 3.4% in changes between like cases, with 67 of 67 the right way; mark met). The marks are our own, and were set beforehand.", "r²SCAN+rVV10's steps are 10% off measured ones in bilayers and 20% in thicker stacks, for BN and dichalcogenides. It puts MoS₂'s above those of WS₂, MoSe₂ and WSe₂, where the one study of all four puts it lowest.", "The LDA has no long-range dispersion. Its binding energies in an early sample of bilayers differ from r²SCAN+rVV10's by 34% (144 cases, mostly below, and 50% at worst).", "Band edges and gaps weren't checked against measurements. These methods' gaps, HSE06's included, are usually under a free layer's quasiparticle gap."], "layers": [{"layer": "WS₂", "structure": "trigonal prismatic (H)", "r²SCAN+rVV10": {"own_lattice_constant_A": 3.173, "strain_percent": -0.02, "size_of_its_own_step_V": 0.0}}, {"layer": "MoS₂", "structure": "trigonal prismatic (H)", "r²SCAN+rVV10": {"own_lattice_constant_A": 3.171, "strain_percent": 0.05, "size_of_its_own_step_V": 0.0}}], "each_layer_against_the_one_below": ["parallel", "antiparallel"], "lattice_constant_A": {"r²SCAN+rVV10": 3.173, "rev-vdW-DF2": 3.168, "optB86b-vdW": 3.166, "LDA": 3.127}, "binding_energy_meV_per_A2": {"r²SCAN+rVV10": 22.21, "LDA": 12.73}, "spacings_from_the_bottom_A": {"r²SCAN+rVV10": [3.112, 3.128], "rev-vdW-DF2": [3.029, 3.049], "optB86b-vdW": [3.049, 3.067], "LDA": [2.909, 2.935]}, "potential's_step_mV": {"r²SCAN+rVV10": -55.6, "rev-vdW-DF2": -63.5, "optB86b-vdW": -59.7, "LDA": -83.6, "HSE06-D3(BJ)": -50.4}, "methods_agree_on_its_sign": "yes", "polarisation_pC_per_m": {"r²SCAN+rVV10": -0.492, "rev-vdW-DF2": -0.562, "optB86b-vdW": -0.529, "LDA": -0.74, "HSE06-D3(BJ)": -0.446}, "electrons_moved_up_across_each_gap_1e12_per_cm2": {"r²SCAN+rVV10": [2.62, -0.88]}, "gap_eV": {"r²SCAN+rVV10": 1.142, "rev-vdW-DF2": 1.123, "rev-vdW-DF2 with spin–orbit coupling": 1.093, "optB86b-vdW": 1.148, "LDA": 1.032, "HSE06": 1.527}, "valence_and_conduction_edges_against_the_vacuum_above_eV": {"r²SCAN+rVV10": [-5.509, -4.367], "rev-vdW-DF2": [-5.527, -4.404], "rev-vdW-DF2 with spin–orbit coupling": [-5.522, -4.429], "optB86b-vdW": [-5.498, -4.35], "LDA": [-5.438, -4.406], "HSE06": [-5.741, -4.214]}, "their_places": {"r²SCAN+rVV10": ["Γ, with 22%, 51% and 27% on the layers from the bottom", "K, with 0%, 100% and 0% on the layers from the bottom"], "rev-vdW-DF2 with spin–orbit coupling": ["Γ, with 21%, 53% and 26% on the layers from the bottom", "0.53 of the way from Γ to K, with 30%, 61% and 10% on the layers from the bottom"], "HSE06": ["Γ, with 23%, 49% and 28% on the layers from the bottom", "K, with 0%, 100% and 0% on the layers from the bottom"]}, "r²SCAN+rVV10_structure": {"cell_A": [[2.7476, -1.5863, 0.0], [2.7476, 1.5863, 0.0], [0.0, 0.0, 30.0]], "fractional_positions": {"S": "0.0000 0.0000 0.2398; 0.0000 0.0000 0.3442; 0.3333 0.3333 0.4479; 0.3333 0.3333 0.5518; 0.6667 0.6667 0.6560; 0.6667 0.6667 0.7604", "W": "0.3333 0.3333 0.2920; 0.3333 0.3333 0.7082", "Mo": "0.6667 0.6667 0.4998"}}, "run_times": ["r²SCAN+rVV10 relaxation in VASP, 8 runs (3 atoms): 62 to 117 s each on 8 vCPUs (AMD EPYC, Intel Xeon).", "r²SCAN+rVV10 relaxation in VASP, 5 runs (3 to 9 atoms): 91 to 445 s each on 16 vCPUs (AMD EPYC).", "r²SCAN+rVV10 single point and bands in VASP (9 atoms): 454 s on 16 vCPUs (AMD EPYC).", "rev-vdW-DF2 relaxation in VASP, 11 runs (3 to 9 atoms): 29 to 237 s each on 8 vCPUs (AMD EPYC, Intel Xeon).", "rev-vdW-DF2 single point and bands in VASP (9 atoms): 84 s on 16 vCPUs (Intel Xeon).", "rev-vdW-DF2 single point and bands with spin–orbit coupling in VASP (9 atoms): 251 s on 32 vCPUs (AMD EPYC).", "optB86b-vdW relaxation in VASP, 11 runs (3 to 9 atoms): 37 to 226 s each on 8 vCPUs (AMD EPYC, Intel Xeon).", "optB86b-vdW single point and bands in VASP (9 atoms): 79 s on 16 vCPUs (AMD EPYC).", "LDA relaxation in VASP, 11 runs (3 to 9 atoms): 23 to 417 s each on 8 vCPUs (AMD EPYC).", "LDA single point and bands in VASP (9 atoms): 95 s on 16 vCPUs (AMD EPYC).", "r²SCAN+rVV10 single points with spin in VASP (9 atoms): 504 s on 16 vCPUs (AMD EPYC).", "r²SCAN+rVV10 single points of the layers, together and alone, in VASP (9 atoms): 235 s on 16 vCPUs (AMD EPYC).", "HSE06-D3(BJ) single point in VASP (9 atoms): 1,664 s on 32 vCPUs (AMD EPYC)."]}